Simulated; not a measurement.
{"formula": "CoC2O4·2H2O", "space_group": "C2/c", "property": "altermagnetism and spin splitting", "method": {"name": "r²SCAN+U+rVV10 (U = 2.3 eV on Co)", "program": "dft", "known_error": "Its classing of a given order agreed with a second analysis for all 137 antiferromagnets in our tests, so it is as sure as the calculated order and structure."}, "notes": ["In the calculated order, spins are opposed in half of the Co–Co pairs at 4.74 Å and in all at 5.24 Å. The real crystal's pattern can be another.", "The remaining notes are on the crystal's structure and ground state.", "In our tests on oxides, the gap in r²SCAN with a U missed measured ones by 0.5 eV on average, and was about as often too wide as too narrow.", "r²SCAN+U+rVV10 can choose the wrong magnetic order, or give one to a crystal that really has none."], "values": {"is_altermagnet": false, "largest_spin_moment_within_a_sphere_μB": 2.64}, "structure": {"cell": {"a": 11.061, "b": 5.441, "c": 9.382, "beta": 124.47}, "sites": [["Co", "4e", 0, 0.0605, 0.25], ["H", "8f", 0.1681, 0.1531, 0.1434], ["H", "8f", 0.2307, 0.3784, 0.6522], ["C", "8f", 0.0511, 0.4382, 0.8505], ["O", "8f", 0.0885, 0.3565, 0.4247], ["O", "8f", 0.0888, 0.2327, 0.9235], ["O", "8f", 0.1837, 0.0559, 0.2403]], "relaxed_in": "r²SCAN+U+rVV10 (U = 2.3 eV on Co)", "starting_structure": "a measured one from the Crystallography Open Database"}, "ground_state": {"method": "r²SCAN+U+rVV10", "program": "dft", "energy_above_hull_meV_per_atom": 41, "magnetic_order": "antiferromagnetic"}, "notes_on_the_results": {"notes": ["It isn't an altermagnet, since a translation takes one spin's atoms to the other's, which makes the two spins' bands the same at every k-point. None of the orders that were searched is one.", "The remaining notes are on the crystal's structure and ground state.", "Its volume ends 6% smaller than in the measured structure from which it began. The calculation leaves out thermal and zero-point expansion."]}}